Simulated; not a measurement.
{"formula": "Ca2ZnO3", "space_group": "Cmc2_1", "property": "point defect", "of": {"defect": "O vacancy", "site": ["O", "4a", 0, 0.3683, 0.051]}, "method": {"name": "DD-RSH-CAM supercell at one k-point, with the atoms held where r²SCAN left them after a search in PBEsol, and corrected for its size", "program": "VASP 6.6.1, with our DFT code for the band gap and the permittivities, and pydefect 0.10.1 for the correction", "known_error": "Seven anion vacancies' levels were 0.2 eV from measured ones on average."}, "notes": ["In our tests on nine oxides of Zn, Cd or main-group metals, DD-RSH-CAM's gap was always wider than the measured one, by 0.7 eV on average. So this gap may be too wide, and levels may lie nearer one edge or both than is given.", "The remaining notes are on the crystal's structure and ground state.", "The gap in r²SCAN is typically 20 to 30% too narrow, by our tests."], "caution": "Some of these results are doubtful; see the notes after them.", "values": {"host_band_gap_eV": 5.8, "stable_charges": [2, 1, 0], "further_charges_may_be_stable": true, "transition_levels": [{"charges": "+2/+1", "above_valence_band_eV": 3.58, "below_conduction_band_eV": 2.22}, {"charges": "+1/0", "above_valence_band_eV": 3.97, "below_conduction_band_eV": 1.82}]}, "structure": {"cell": {"a": 11.246, "b": 6.483, "c": 4.83}, "sites": [["Ca", "8b", 0.1601, 0.1772, 0], ["Zn", "4a", 0, 0.3382, 0.4701], ["O", "4a", 0, 0.3683, 0.051], ["O", "8b", 0.1536, 0.1766, 0.5095]], "relaxed_in": "r²SCAN", "starting_structure": "a calculated one from the Alexandria database"}, "ground_state": {"method": "r²SCAN", "program": "our DFT code", "energy_above_hull_meV_per_atom": 100, "magnetic_order": "none"}, "notes_on_the_results": {"notes": ["Charges from +2 to 0 were calculated, in a supercell of 72 atoms whose images lie 9.7 Å apart. There, at one mean-value k-point, away from Γ, VASP relaxed seven defect structures with PBEsol, and then, with r²SCAN, the best at each charge that the defect held. A relaxation stops, often at its first step in the second functional, once it is predicted to gain under 4 meV more in the first or 8 meV in the second, and that gain is counted. One that runs out of steps may have up to 50 meV left. The size correction (after Kumagai and Oba) uses a static permittivity of 7.1 to 13.7 by axis. Of two sites it is on the one that is lowest at a charge of +2, by 1.32 eV in PBEsol. Its other charges were started only there, and on another site its levels may differ.", "VASP then ran DD-RSH-CAM on three of the defect's structures and on the perfect cell, with the atoms held. Those are the states that were stable in r²SCAN or might become so, and the hybrid hasn't tested any other charge. The valence-band top is the perfect cell's highest level, moved by r²SCAN's step from its k-point to the true top, and the gap of 5.8 eV is DD-RSH-CAM's by our DFT code. DD-RSH-CAM's share of exact exchange falls from 100% at short range to 29% at long range, which is the inverse of the crystal's electronic permittivity, and is half way between at 0.4 Å.", "As the Fermi level rises through the gap, the defect's charge goes from +2 to +1, then 0. (+2/+1) lies 3.58 eV above the valence-band top and 2.22 eV below the conduction-band bottom. (+1/0) lies 3.97 eV above the valence-band top and 1.82 eV below the conduction-band bottom. No negative state was found to be stable in the gap.", "Counting from the valence-band top, the study from r²SCAN's energies, in HSE06's gap of 4.1 eV, has (+2/+1) at 2.45 eV; (+1/0) at 2.47 eV. That puts (+2/+1) 1.62 eV and (+1/0) 1.60 eV below HSE06's conduction-band bottom.", "At a charge of +2, its 2 nearest Zn (at first 1.94 to 2.03 Å away) move about 0.3 Å outwards, and its 2 nearest Ca (at first 2.20 Å away) move by under 0.05 Å on average. At a charge of +1, with one unpaired electron and 50% of the atoms' spin on one Zn and two O, its 2 nearest Zn (at first 1.94 to 2.03 Å away) move by up to 0.2 Å outwards, and its 2 nearest Ca (at first 2.20 Å away) move by under 0.05 Å on average. At a charge of 0, its 2 nearest Zn (at first 1.94 to 2.03 Å away) move about 0.3 Å inwards, and its 2 nearest Ca (at first 2.20 Å away) move by under 0.05 Å on average.", "At a charge of 0, DD-RSH-CAM leaves a force of 0.8 eV/Å, net of any in the perfect cell, on an atom, so that state might gain up to some tenths of an eV by relaxing.", "No run was made at a negative charge, since the search stops where PBEsol shows no level of the defect's own for more electrons, so such a state isn't ruled out.", "Another form of this crystal is 2 meV per atom lower, so this one may be unstable to a distortion that this supercell can't hold."]}, "run_times": {"this_property": ["Our DFT code, r²SCAN DFPT permittivity and Born charges with their ground state (12 atoms, 48 k-points, further k-points of its own for the field's response): 13 s on 16 vCPUs (AMD EPYC).", "Our DFT code, RPA@r²SCAN dielectric matrix at one q-point with its ground state (12 atoms, 4 k-points, 735 empty bands, 150 eV screening cutoff): 11 s on 16 vCPUs (AMD EPYC).", "Our DFT code, DD-RSH-CAM single point (12 atoms, 48 k-points): 52 s on 16 vCPUs (AMD EPYC).", "Our DFT code, DD-RSH-CAM's screened stand-in single point with band energies (12 atoms, 48 k-points, bands at 1 k-point): 60 s on 16 vCPUs (AMD EPYC).", "Our DFT code, r²SCAN single point (12 atoms, 48 k-points): 9 s on 4 vCPUs (AMD EPYC).", "Our DFT code, HSE06 single point with band energies (12 atoms, 48 k-points, bands at 1 k-point): 50 s on 16 vCPUs (AMD EPYC).", "Our DFT code, r²SCAN single point with band energies (12 atoms, 150 k-points, bands at 4 k-points): 14 s on 4 vCPUs (AMD EPYC).", "Our DFT code, r²SCAN DFPT Γ-point phonons, permittivity and Born charges with their ground state (12 atoms, 48 k-points, further k-points of its own for the field's response): 32 s on 16 vCPUs (AMD EPYC).", "pydefect, finite-size charge corrections, 9 runs: 2 to 3 s each on 4 vCPUs (AMD EPYC), summing to 26 s.", "Its runs, timed or not, include those on the perfect crystal, and the semilocal search for the defect's structures."]}}